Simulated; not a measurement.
{"formula": "HfZrNbPd", "space_group": "P4mm", "property": "plasma frequency and Fermi velocity", "method": {"name": "r²SCAN", "program": "The DFT code and BoltzTraP2 26.3.1", "known_error": "In our tests on 28 metals, its plasma frequencies missed the measured ones by 13% in the median and were mostly too high, most of all in the magnets Fe and FeSn, at 1.7 and 2.6 times the measured."}, "notes": ["BoltzTraP2 interpolated the bands from 600 irreducible k-points. The sums over the Fermi surface are at 300 K, without spin–orbit coupling. The plasma frequency is Drude's, unscreened. All electrons are taken to have one mean free path λ, which isn't calculated. Correlations that make electrons heavier are left out."], "structure": {"cell": {"a": 3.352, "c": 6.794}, "sites": [["Hf", "1a", 0, 0, 0], ["Zr", "1a", 0, 0, 0.4958], ["Nb", "1b", 0.5, 0.5, 0.7492], ["Pd", "1b", 0.5, 0.5, 0.2431]], "relaxed_in": "r²SCAN", "starting_structure": "a calculated one from the Alexandria database"}, "values": {"plasma_frequency_eV": 5.0, "rms_fermi_velocity_1e5_m_per_s": 4.78, "resistivity_times_mean_free_path_1e-16_ohm_m2": 9.88, "lowest_plasma_frequency_eV": 3.94, "highest_plasma_frequency_eV": 5.46, "resistivity_times_mean_free_path_along_best_axis_1e-16_ohm_m2": 8.31, "resistivity_times_mean_free_path_along_worst_axis_1e-16_ohm_m2": 15.9}, "ground_state": {"method": "r²SCAN", "program": "dft", "energy_above_hull_meV_per_atom": 44, "magnetic_order": "none"}, "notes_on_the_results": {"notes": ["The plasma frequency is 5.46 eV in the ab plane and 3.94 along c, with a root mean square of 5.00. On their own k-mesh, these sums have 0.80 states per eV and atom at the Fermi level.", "The resistivity times λ is 8.31 × 10⁻¹⁶ Ω m² in the ab plane and 15.9 along c, with a harmonic mean of 9.88."]}, "run_times": {"this_property": ["r²SCAN single point with band energies, 5 runs (4 atoms, 576 k-points): from 19 s (bands at 105 k-points) to 25 s (bands at 252 k-points) on 4 vCPUs (AMD EPYC), summing to 1.8 min.", "BoltzTraP2, band interpolation and Boltzmann transport, 3 runs (4 atoms, 5 bands): from 5 s (252 irreducible k-points) to 7 s (105 irreducible k-points) on 4 vCPUs, summing to 18 s.", "Together these used 8.5 vCPU-minutes."]}}